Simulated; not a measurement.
{"subject": "A step of wet etching: the Mo–N bond of MoO₂(OH)–NHMoO₂OH, attacked in water by HCl, with 3 further water molecules", "context": "The cluster is a free molecule that stands for one site of the oxidised surface of a nitride of Mo, with no lattice to hold it. A metal starts with at most four neighbours here, fewer than it has in many solids, and so may react far more easily than its film. Its levels include its uptake of water, which is taken to be fast, so they aren't like for like with a nonmetal's. It can take up only the case's own few waters, which it shares with any second metal, so it may still have too few. The etchant is met in hydrochloric acid and the SC-2 clean. Clusters and etchants are crossed systematically, so this needn't be a workable etch, and one step's rate isn't a film's etch rate.", "cluster_smiles": "[O]=[Mo](=[O])([OH])[NH:2][Mo:1](=[O])(=[O])[OH]", "etchant_smiles": "[ClH:3]", "numbered_atoms": "1 is the centre, 2 leaves it, and 3 or an atom like it attacks. Protons on N, O, S and halogens are free to move, so the names are of the starting forms.", "total_charge": 0, "method": {"search": "A learned potential (OrbMol-v2), with a correction for the solvent that we fitted to DFT, searched at random for the complexes, intermediates and saddles, with protons passing directly or by way of the other molecules. It kept only paths on which the named etchant breaks the named bond, though a water may bind the centre too, and which leave the cluster's other bonds whole. So an attack by another of the molecules, on another bond or on a capping group may be faster. It also left out structures with a further bridge to a metal, which can be much lower. Most of that search ran on a quicker network that we taught to copy the potential, which then refined the lowest. A second search tried more of the waters on each metal, and other ways of sharing them and their protons, at the minima and saddles of the likelier paths, and a third did so again at those that then seemed to decide the barrier. DFT converged those that seemed clearly lower, and ωB97M-V chose among them. B3LYP-D4 binds each of a metal's ligands about 10 kJ/mol more weakly than ωB97M-V. That, and its liking for H₃O⁺, were then allowed for in choosing those forms, the paths and the side wells. All structures are closed shells, so no path by way of radicals, or of the solid's own electrons and holes, was searched.", "structures_and_vibrations": "B3LYP-D4 in PySCF, in a C-PCM continuum of water with SMD's radii (but at least 2 Å for metals), then converged the lowest candidates, followed each saddle downhill to both its ends by relaxations in short steps, and gave the vibrations, by differences of its forces. Its basis is def2-SVP on H to F, and def2-TZVP on heavier atoms without the main groups' f functions, with diffuse functions on N, chalcogens and halogens. Every structure, vibration and energy here is from DFT or beyond. ", "energies": "Final energies are single points by PySCF, in the def2-TZVPD basis with density fitting, in SMD's continuum of water at 25 °C, with SMD18's radii for Br and I and at least 2 Å for each metal. Elements past Kr have def2's scalar-relativistic core potentials, and there is no other relativity, no spin–orbit coupling and no counterpoise correction. The second continuum is C-PCM, with 1.2 times the van der Waals radii (1.32 Å for H, and at least 2.4 Å for metals) and no surface tensions. The values in a vacuum are on the same structures. There most ions with two or more negative charges don't bind their last electrons, which only the basis holds in. CCSD(T) is a composite estimate of its basis limit in a vacuum, with ωB97M-V's solvation energy added: Hartree–Fock in quadruple zeta, MP2's correlation extrapolated from triple and quadruple zeta (both by PySCF), and Psi4's DLPNO-CCSD(T) less its local MP2 in triple zeta, with its normal cut-offs, but for a tight one on pairs and looser ones on triples. The bases are jun-cc-pV(n+d)Z for H, B to F and Al to Cl, cc-pwCVnZ for the d block, and aug-cc-pwCVnZ less its highest diffuse shell for the heavier p block, with core potentials from Cu on. The d block's outer cores and the heavier p block's d shells are correlated, and other cores are frozen. On 14 small reactions of ours, the local approximation was 0.014 eV (0.6% of their mean size) from canonical CCSD(T) on average, and at most 0.04 eV (3%), and bound every complex a little too weakly.", "charges_and_bond_orders": "Charges, Wiberg's bond orders (both in intrinsic atomic orbitals) and frontier levels are ωB97M-V's in SMD. Atoms are numbered by their lines in that point's own structure, and angles are in degrees.", "free_energies": "A free energy adds to each method's energy the zero-point and thermal terms of a rigid rotor and harmonic oscillator, with Grimme's free-rotor entropy for soft modes, at 1 mol/L. Each state is the lowest arrangement that was found for it, with no symmetry number or entropy of conformers, so values are for one bond. Changes of conformer and of hydrogen bonds, the moves of protons away from an intermediate's centre or within the reactants' and products' complexes, and a metal's uptake of water are all taken to be fast.", "barriers_and_rates": "The barrier is the largest rise in free energy along the path, from the separate reactants, their complex, or any intermediate that is reached before that rise's top. B3LYP-D4, with estimated thermal terms, judges which minima off the path are so reached. But where such a minimum seemed deep enough to raise the barrier, and its way in lay within about 30 kJ/mol of that top, ωB97M-V at 25 °C settles it for all methods. Every method's barrier is along the path that is lowest by ωB97M-V, which needn't be its own lowest. Rates are Eyring's, with no tunnelling or recrossing. The continuum is that of pure water at 25 °C at every temperature, which is a rough stand-in for a hot or concentrated bath, and its own entropy is counted in the energy. Bringing molecules together costs a gas's entropy here, so a barrier from the separate reactants probably grows too fast with temperature, by roughly 15 kJ/mol in 100 K, and these rates give no reliable activation energy."}, "known_errors": "These calculations missed their check against measurements, in every method. On 31 measured rates of molecules in water, ωB97M-V's barriers are 13 kJ/mol (17%) off on average, which is over a hundredfold in rate. It orders 49 of 53 clearly different pairs of molecules' rates rightly, but its differences are about as far off as the measured ones are large. Against 19 etch rates of Si, Ge and their compounds, each taken as one site's barrier, it's 27 kJ/mol (30%) off, and orders only 16 of 21 clear pairs rightly, so it doesn't predict selectivities. Its 22 activation energies are 30 kJ/mol (51%) too low on average. No molecule tested an oxidation, fluoride's attack on Si, or any bond of Si or Ge but Si–O, and nothing tested HfO₂, ZrO₂, a low-k film or any III–V compound but AlN. For metals, ωB97M-V's barriers are 15 kJ/mol (29%) too low on average for eight exchanges on dissolved Al and Ga. Against nine etch rates of metals' oxides they are 44 (54%) too low, and order only 8 of 14 clear pairs rightly. In our own tests, three new searches in place of the one, with an earlier and less thorough way of following them up, moved 102 barriers by 4 kJ/mol (6%) on average, 13 of them by over 10, and by at most 26. Converging and vibrating the structures again in a triple-zeta basis on every atom moved 21 smaller cases' barriers by 1.2 kJ/mol (1.4%) on average, and by at most 4. The forces leave out the grid's response. Adding it, on a finer grid, moved 34 structures' free energies by 0.3 kJ/mol on average (0.4% of a typical barrier), and by at most 3.", "separate_reactants": {"about": "The zero of every level is the cluster alone at 1 mol/L, and the etchant together with its waters at 1 mol/L, each in the continuum. That leaves out the coming together of Cl⁻ and H₃O⁺ from a dilute bath, whose free energy is +22 kJ/mol by ωB97M-V at 1 mol/L, from three waters round each. Its metal has taken up no more water there, so the other levels include any that it then binds.", "cluster": {"centre": "Mo6", "centre's_charge": 1.9, "centre's_neighbours": [{"atoms": "Mo6–N5", "group": "NH(Mo), which leaves", "length_ang": 1.949, "bond_order": 0.83, "charge": -0.98, "hydrogen_bonds_accepted": 0}, {"atoms": "Mo6–O7", "group": "O", "length_ang": 1.699, "bond_order": 1.72, "charge": -0.62, "hydrogen_bonds_accepted": 0, "angle_from_the_leaving_atom": 108}, {"atoms": "Mo6–O8", "group": "O", "length_ang": 1.699, "bond_order": 1.72, "charge": -0.62, "hydrogen_bonds_accepted": 0, "angle_from_the_leaving_atom": 108}, {"atoms": "Mo6–O9", "group": "OH", "length_ang": 1.877, "bond_order": 0.84, "charge": -0.78, "hydrogen_bonds_accepted": 0, "angle_from_the_leaving_atom": 111}], "highest_filled_eV": -10.605, "lowest_empty_eV": -0.742}, "etchant_with_its_waters": {"molecules": "Cl⁻ + H₃O⁺ + 2 H₂O", "highest_filled_eV": -9.665}}, "mechanism": "binding first: the metal takes a new group, beside its waters or in place of one, and the bond breaks afterwards", "lowest_path_found": [{"point": "the reactants' complex", "molecules": "Mo₂H₁₀NO₉⁺ + Cl⁻", "free_energy_at_25_C_kJ_per_mol": {"ωB97M-V": -34.9, "PBE0-D3(BJ)": -9.8, "r²SCAN-D4": -23.6, "LC-ωPBE-D3(BJ)": -38.5, "ωB97M-V in C-PCM": -54.3}, "energy_without_thermal_terms_by_ωB97M-V_kJ_per_mol": -106.9, "centre": "Mo6", "centre's_charge": 1.85, "centre's_neighbours": [{"atoms": "Mo6–N5", "group": "NH₂(Mo), which leaves", "length_ang": 2.191, "bond_order": 0.44, "charge": -0.91, "hydrogen_bonds_accepted": 0}, {"atoms": "Mo6–O7", "group": "OH", "length_ang": 1.901, "bond_order": 0.81, "charge": -0.78, "hydrogen_bonds_accepted": 0, "angle_from_the_leaving_atom": 154}, {"atoms": "Mo6–O8", "group": "O", "length_ang": 1.7, "bond_order": 1.75, "charge": -0.57, "hydrogen_bonds_accepted": 0, "angle_from_the_leaving_atom": 93}, {"atoms": "Mo6–O9", "group": "O", "length_ang": 1.697, "bond_order": 1.78, "charge": -0.57, "hydrogen_bonds_accepted": 0, "angle_from_the_leaving_atom": 91}, {"atoms": "Mo6–O12", "group": "OH₂", "length_ang": 2.342, "bond_order": 0.19, "charge": -0.73, "hydrogen_bonds_accepted": 0, "angle_from_the_leaving_atom": 78}, {"atoms": "Mo6–O13", "group": "OH₂", "length_ang": 2.278, "bond_order": 0.23, "charge": -0.74, "hydrogen_bonds_accepted": 0, "angle_from_the_leaving_atom": 79}]}, {"point": "saddle 1", "what": "Between the two ends of its descents, Mo6–Cl10 forms.", "unstable_mode_per_cm": "45i", "that_mode_mostly_changes": ["Mo6–Cl10"], "free_energy_at_25_C_kJ_per_mol": {"ωB97M-V": -11.0, "PBE0-D3(BJ)": 7.5, "r²SCAN-D4": -2.0, "LC-ωPBE-D3(BJ)": -13.8, "ωB97M-V in C-PCM": -25.4}, "energy_without_thermal_terms_by_ωB97M-V_kJ_per_mol": -81.5, "centre": "Mo6", "centre's_charge": 1.9, "centre's_neighbours": [{"atoms": "Mo6–N5", "group": "NH₂(Mo), which leaves", "length_ang": 2.05, "bond_order": 0.6, "charge": -0.93, "hydrogen_bonds_accepted": 0}, {"atoms": "Mo6–O7", "group": "O", "length_ang": 1.689, "bond_order": 1.79, "charge": -0.57, "hydrogen_bonds_accepted": 0, "angle_from_the_leaving_atom": 108}, {"atoms": "Mo6–O8", "group": "OH", "length_ang": 1.853, "bond_order": 0.93, "charge": -0.74, "hydrogen_bonds_accepted": 0, "angle_from_the_leaving_atom": 111}, {"atoms": "Mo6–O9", "group": "O", "length_ang": 1.692, "bond_order": 1.76, "charge": -0.58, "hydrogen_bonds_accepted": 0, "angle_from_the_leaving_atom": 106}, {"atoms": "Mo6–Cl10", "group": "Cl", "length_ang": 3.696, "bond_order": 0.04, "charge": -0.73, "hydrogen_bonds_accepted": 3, "angle_from_the_leaving_atom": 79}]}, {"point": "intermediate 1", "what": "an intermediate with the bond whole, and a new group other than water on the metal", "molecules": "Mo₂H₆NO₇Cl + 2 H₂O", "free_energy_at_25_C_kJ_per_mol": {"ωB97M-V": -30.8, "PBE0-D3(BJ)": -14.8, "r²SCAN-D4": -20.1, "LC-ωPBE-D3(BJ)": -34.5, "ωB97M-V in C-PCM": -46.1}, "energy_without_thermal_terms_by_ωB97M-V_kJ_per_mol": -105.8, "centre": "Mo6", "centre's_charge": 1.73, "centre's_neighbours": [{"atoms": "Mo6–N5", "group": "NH₂(Mo), which leaves", "length_ang": 2.158, "bond_order": 0.48, "charge": -0.92, "hydrogen_bonds_accepted": 0}, {"atoms": "Mo6–O7", "group": "O", "length_ang": 1.694, "bond_order": 1.83, "charge": -0.52, "hydrogen_bonds_accepted": 0, "angle_from_the_leaving_atom": 91}, {"atoms": "Mo6–O8", "group": "O", "length_ang": 1.689, "bond_order": 1.85, "charge": -0.51, "hydrogen_bonds_accepted": 0, "angle_from_the_leaving_atom": 96}, {"atoms": "Mo6–O9", "group": "OH₂", "length_ang": 2.219, "bond_order": 0.27, "charge": -0.76, "hydrogen_bonds_accepted": 0, "angle_from_the_leaving_atom": 80}, {"atoms": "Mo6–Cl10", "group": "Cl", "length_ang": 2.359, "bond_order": 0.67, "charge": -0.45, "hydrogen_bonds_accepted": 0, "angle_from_the_leaving_atom": 156}, {"atoms": "Mo6–O11", "group": "OH₂", "length_ang": 2.335, "bond_order": 0.18, "charge": -0.73, "hydrogen_bonds_accepted": 0, "angle_from_the_leaving_atom": 75}]}, {"point": "saddle 2", "what": "Between the two ends of its descents, Mo6–N5 breaks and H19 moves from O8 to O11.", "unstable_mode_per_cm": "762i", "that_mode_mostly_changes": ["O11–H19", "O8–H19"], "free_energy_at_25_C_kJ_per_mol": {"ωB97M-V": -7.9, "PBE0-D3(BJ)": -5.2, "r²SCAN-D4": -16.2, "LC-ωPBE-D3(BJ)": -12.4, "ωB97M-V in C-PCM": -19.6}, "energy_without_thermal_terms_by_ωB97M-V_kJ_per_mol": -73.8, "centre": "Mo6", "centre's_charge": 1.77, "centre's_neighbours": [{"atoms": "Mo6–N5", "group": "NH₂(Mo), which leaves", "length_ang": 2.329, "bond_order": 0.31, "charge": -0.91, "hydrogen_bonds_accepted": 0}, {"atoms": "Mo6–O7", "group": "O", "length_ang": 1.732, "bond_order": 1.55, "charge": -0.68, "hydrogen_bonds_accepted": 1, "angle_from_the_leaving_atom": 85}, {"atoms": "Mo6–O8", "group": "OH", "length_ang": 1.804, "bond_order": 1.14, "charge": -0.75, "hydrogen_bonds_accepted": 0, "angle_from_the_leaving_atom": 82}, {"atoms": "Mo6–O9", "group": "O", "length_ang": 1.723, "bond_order": 1.6, "charge": -0.66, "hydrogen_bonds_accepted": 1, "angle_from_the_leaving_atom": 83}, {"atoms": "Mo6–Cl10", "group": "Cl", "length_ang": 2.381, "bond_order": 0.62, "charge": -0.5, "hydrogen_bonds_accepted": 0, "angle_from_the_leaving_atom": 177}], "other_changing_bonds": [{"atoms": "O8–H19", "length_ang": 1.191, "bond_order": 0.44}, {"atoms": "O11–H19", "length_ang": 1.224, "bond_order": 0.39}]}, {"point": "the products' complex", "molecules": "MoH₈NO₅⁺ + MoO₃Cl⁻ + H₂O", "free_energy_at_25_C_kJ_per_mol": {"ωB97M-V": -90.0, "PBE0-D3(BJ)": -79.7, "r²SCAN-D4": -94.2, "LC-ωPBE-D3(BJ)": -93.0, "ωB97M-V in C-PCM": -112.9}, "energy_without_thermal_terms_by_ωB97M-V_kJ_per_mol": -164.0, "centre": "Mo6", "centre's_charge": 1.77, "centre's_neighbours": [{"atoms": "Mo6–N5", "group": "NH₃(Mo), which leaves", "length_ang": 5.94, "bond_order": 0, "charge": -0.78, "hydrogen_bonds_accepted": 0}, {"atoms": "Mo6–O7", "group": "O", "length_ang": 1.73, "bond_order": 1.49, "charge": -0.71, "hydrogen_bonds_accepted": 1}, {"atoms": "Mo6–O8", "group": "O", "length_ang": 1.727, "bond_order": 1.52, "charge": -0.71, "hydrogen_bonds_accepted": 1}, {"atoms": "Mo6–O9", "group": "O", "length_ang": 1.731, "bond_order": 1.5, "charge": -0.71, "hydrogen_bonds_accepted": 1}, {"atoms": "Mo6–Cl10", "group": "Cl", "length_ang": 2.315, "bond_order": 0.71, "charge": -0.44, "hydrogen_bonds_accepted": 0}], "imaginary_modes_counted_as_real_per_cm": ["36i"]}], "barrier": {"at_25_C_kJ_per_mol": {"ωB97M-V": 27.0, "PBE0-D3(BJ)": 17.2, "r²SCAN-D4": 21.6, "LC-ωPBE-D3(BJ)": 26.1, "ωB97M-V in C-PCM": 34.7}, "range_over_the_methods_kJ_per_mol": 17.5, "that_range_as_percent_of_ωB97M-V's_barrier": 65, "by_ωB97M-V_it_runs": "from the reactants' complex to saddle 2", "its_parts_by_ωB97M-V_kJ_per_mol": {"energy_in_a_vacuum": -9.3, "the_continuum": 42.4, "zero_point_energy": -8.1, "thermal_enthalpy": -2.8, "minus_T_times_entropy": 4.8}, "the_same_rise_by_the_structures'_B3LYP-D4_kJ_per_mol": -0.1}, "rates": [{"celsius": 25, "barrier_by_ωB97M-V_kJ_per_mol": 27.0, "log10_of_the_rate_per_second_with_1_mol_per_L_of_etchant_with_its_parts_together": {"ωB97M-V": 8.1, "PBE0-D3(BJ)": 9.8, "r²SCAN-D4": 9.0, "LC-ωPBE-D3(BJ)": 8.2, "ωB97M-V in C-PCM": 6.7}}, {"celsius": 80, "barrier_by_ωB97M-V_kJ_per_mol": 27.9, "log10_of_the_rate_per_second_with_1_mol_per_L_of_etchant_with_its_parts_together": {"ωB97M-V": 8.7, "PBE0-D3(BJ)": 10.2, "r²SCAN-D4": 9.6, "LC-ωPBE-D3(BJ)": 8.9, "ωB97M-V in C-PCM": 7.6}}], "net_reaction": {"about": "That bond's reaction with the neutral reagent, between separate molecules in the continuum with no explicit water, each at 1 mol/L but for water, which is pure. The form of [NH2][Mo](=[O])(=[O])[OH] that is used has NH₃(Mo) and O(Mo) in place of the named form's NH₂(Mo) and OH(Mo), since none was found that is clearly lower by ωB97M-V. Against eight measured equilibria, ωB97M-V's net reactions are 28 kJ/mol (109%) too favourable for the four in which HF replaces a borate's OH, and 6 (47%) off on average for the rest.", "smiles": "Cl + [O]=[Mo](=[O])([OH])[NH][Mo](=[O])(=[O])[OH] >> [NH2][Mo](=[O])(=[O])[OH] + [O]=[Mo](=[O])([OH])[Cl]", "free_energy_at_25_C_kJ_per_mol": {"ωB97M-V": -78.5, "PBE0-D3(BJ)": -78.9, "r²SCAN-D4": -83.1, "LC-ωPBE-D3(BJ)": -76.0, "CCSD(T)": -91.7, "ωB97M-V in C-PCM": -77.8}, "energy_without_thermal_terms_by_ωB97M-V_kJ_per_mol": -84.4}, "starts_in_the_search": 11071, "series": ["MO₂(OH)–NHMO₂OH, in which what changes is the element M", "MoO₂(OH)–NHMoO₂OH with each etchant"], "structures_ang": {"the separate cluster": ["O 0.164 -0.481 -2.992", "Mo 0.051 0.493 -1.607", "O 1.577 1.134 -1.212", "O -1.147 1.915 -1.856", "N -0.518 -0.642 -0.127", "Mo -0.017 -0.482 1.750", "O 0.111 1.175 2.108", "O -1.243 -1.191 2.688", "O 1.590 -1.389 2.093", "H -1.884 1.821 -2.487", "H -1.121 -1.439 -0.374", "H 2.438 -0.914 2.017"], "the reactants' complex": ["O 0.934 -3.274 1.284", "Mo -0.215 -2.463 0.010", "O -1.729 -3.215 -0.033", "O 0.603 -2.917 -1.407", "N -0.507 -0.500 -0.729", "Mo 1.314 0.716 -0.666", "O 2.282 2.338 -0.456", "O 2.078 -0.311 0.451", "O 1.774 0.146 -2.197", "Cl -2.807 0.839 1.317", "O -0.740 -1.304 1.884", "O -0.152 2.127 -1.828", "O 0.078 1.709 0.970", "H -0.763 -0.579 -1.719", "H -1.310 -0.046 -0.266", "H 0.194 2.673 1.005", "H -1.479 -0.635 1.824", "H 0.002 -0.850 2.318", "H -0.924 2.460 -1.342", "H -0.494 1.782 -2.670", "H 2.113 3.066 -1.078", "H -0.893 1.536 1.117", "H 0.640 -3.296 2.212"], "saddle 1": ["O -0.908 1.878 2.297", "Mo -0.180 1.700 0.775", "O -1.261 2.410 -0.325", "O 1.242 2.954 0.786", "N -1.148 -0.316 0.539", "Mo -2.435 -0.614 -1.029", "O -3.886 0.181 -0.690", "O -1.712 -0.006 -2.623", "O -2.734 -2.278 -1.090", "Cl 0.739 -1.783 -2.518", "O 1.052 0.868 -0.956", "O 2.025 -1.903 0.451", "O 1.339 0.307 1.759", "H 1.625 -1.952 -0.445", "H -1.665 -0.456 1.418", "H 1.913 2.879 1.487", "H 1.096 0.032 2.657", "H 0.918 0.021 -1.455", "H 2.009 0.938 -0.812", "H 1.726 -2.707 0.904", "H -0.950 -0.577 -2.931", "H 1.627 -0.524 1.275", "H -0.433 -1.055 0.526"], "intermediate 1": ["O -2.241 1.184 0.019", "Mo -1.934 0.027 -1.242", "O -2.236 0.824 -2.739", "O -3.000 -1.329 -1.167", "N 0.118 -0.439 -1.524", "Mo 1.202 -1.603 -0.066", "O 0.604 -3.045 -0.723", "O 2.719 -1.388 -0.776", "O 1.304 0.407 0.869", "Cl 1.774 -2.341 2.100", "O -0.932 -1.349 0.847", "O -0.915 0.817 2.354", "O 1.939 2.452 -0.684", "H 2.637 2.207 -1.313", "H 0.192 -0.943 -2.418", "H 0.600 0.695 1.501", "H -1.039 -0.744 1.626", "H 1.199 2.748 -1.239", "H -1.424 -2.166 1.027", "H -1.541 1.200 1.700", "H -1.168 1.138 3.233", "H 0.610 0.451 -1.677", "H 1.535 1.193 0.292"], "saddle 2": ["O -1.740 1.811 0.132", "Mo -1.946 0.363 -0.746", "O -2.724 0.795 -2.187", "O -2.999 -0.631 0.466", "N 0.071 0.041 -0.999", "Mo 1.131 -1.419 0.474", "O 0.362 -2.657 -0.462", "O 0.180 -0.496 1.699", "O 2.554 -0.734 -0.213", "Cl 2.197 -2.843 2.056", "O 0.392 1.895 1.931", "O 2.574 2.099 0.442", "O -1.869 -1.776 -1.686", "H -3.444 -1.424 0.116", "H 0.286 -0.328 -1.931", "H -0.359 2.182 1.367", "H 1.226 2.076 1.396", "H -1.145 -2.326 -1.300", "H 0.294 0.676 1.877", "H 3.376 2.392 0.901", "H 2.731 1.159 0.218", "H 0.580 0.925 -0.904", "H -1.727 -1.781 -2.647"], "the products' complex": ["O -1.007 -3.018 0.980", "Mo 0.043 -1.904 0.236", "O 1.438 -2.796 -0.165", "O 0.530 -0.784 1.642", "N -0.828 -2.418 -1.761", "Mo -0.476 3.041 0.555", "O 0.128 2.352 -0.912", "O 0.842 3.288 1.644", "O -1.587 1.916 1.261", "Cl -1.538 5.051 0.115", "O 2.469 0.983 1.724", "O -1.750 -0.472 -0.014", "O 0.869 -0.226 -1.041", "H 1.256 -0.389 -1.914", "H -0.863 -3.435 -1.876", "H -1.783 -2.067 -1.873", "H 1.289 -0.117 1.620", "H 2.008 1.850 1.721", "H -1.700 0.382 0.487", "H -2.597 -0.877 0.233", "H 0.541 0.710 -1.028", "H 2.994 0.978 0.909", "H -0.279 -2.047 -2.542"]}, "run_times": ["search by a learned potential (OrbMol-v2) plus a model of solvation, 9 runs (8 to 23 atoms): 18 to 1,453 s each on 16 vCPUs (AMD EPYC, Intel Xeon).", "convergence of saddles, with the descents to their ends, by B3LYP-D4 in C-PCM water, in PySCF, 7 runs (23 atoms): 220 to 2,098 s each on 16 vCPUs (AMD EPYC, Intel Xeon).", "relaxation of the lowest candidates by B3LYP-D4 in C-PCM water, in PySCF, 8 runs (23 atoms): 139 to 717 s each on 16 vCPUs (AMD EPYC, Intel Xeon).", "vibrations by B3LYP-D4 in C-PCM water, in PySCF, 7 runs (23 atoms): 493 to 783 s each on 32 vCPUs (AMD EPYC, Intel Xeon).", "def2-TZVPD single points in PySCF, in four functionals in SMD water, and in ωB97M-V also in C-PCM and a vacuum, 11 runs (23 atoms): 680 to 1,387 s each on 8 vCPUs (AMD EPYC, Intel Xeon).", "relaxation of the lowest candidates by B3LYP-D4 in C-PCM water, in PySCF (12 atoms): 277 s on 8 vCPUs (AMD EPYC).", "vibrations by B3LYP-D4 in C-PCM water, in PySCF (12 atoms): 234 s on 16 vCPUs (AMD EPYC).", "relaxation of the lowest candidates by B3LYP-D4 in C-PCM water, in PySCF, 4 runs (2 to 11 atoms): 16 to 324 s each on 4 vCPUs (AMD EPYC).", "vibrations by B3LYP-D4 in C-PCM water, in PySCF, 4 runs (2 to 11 atoms): 7 to 170 s each on 4 vCPUs (AMD EPYC).", "search by a learned potential (OrbMol-v2) plus a model of solvation, 3 runs (2 to 8 atoms): 9 to 138 s each on 4 vCPUs (AMD EPYC, Intel Xeon).", "def2-TZVPD single points in PySCF, in four functionals in SMD water, and in ωB97M-V also in C-PCM and a vacuum, 5 runs (2 to 12 atoms): 9 to 563 s each on 4 vCPUs (AMD EPYC, Intel Xeon)."]}